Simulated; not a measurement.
{"formula": "Na3TcN3", "space_group": "P2_1/c", "property": "relaxed structure and formation energy", "method": {"name": "r²SCAN", "program": "dft", "known_error": "On compounds other than oxides and halides in our tests, it missed measured formation enthalpies by 0.06 eV per atom and volumes by 1.6% on average. Its competing phases and elements may have used any of our builds. Put on one zero, their energies agreed within 0.13 meV per atom in nine of ten, but about one magnetic run in fifty ended in another state."}, "notes": ["A learned potential took the relaxation's first steps, and DFT finished it. No distortion of lower symmetry was looked for, except any that an order of spins or orbitals brings, so the crystal may be unstable against one.", "The hull is built from a list of measured and predicted phases of these elements, in the same method. Most of those were relaxed by a learned potential and then loosely by DFT, which in a few left the potential's cell as it was.", "In our tests the cohesive energies of 22 transition metals missed by 0.4 eV per atom on average, and a compound carries its elements' errors in proportion.", "The density takes Tc's mass number as 98.", "A label such as Na1 counts that element's sites, in the structure's order.", "The formation energy is relative to bcc Na, hcp Tc and N₂ molecules.", "Technetium has no stable isotope, so this crystal is radioactive.", "The gap in r²SCAN is typically 20 to 30% too narrow, by our tests."], "values": {"formation_energy_eV_per_atom": -0.39, "energy_above_hull_meV_per_atom": 0, "cohesive_energy_eV_per_atom": 3.8, "band_gap_eV": 1.5, "gap_is_direct": false, "least_direct_gap_eV": 1.66, "density_g_per_cm3": 3.34, "volume_Å3_per_atom": 14.84, "magnetic_order": "none", "dimensions_of_bonding": 3, "is_polar": false, "nearest_neighbours_Å": {"Tc–N": 1.76, "Na–N": 2.32}, "neighbours": {"Na1": "5 N (4 at 2.39 to 2.70 and 1 at 3.14 Å) and 1 Na at 3.05 Å [2 more N at 3.28 to 3.34 Å]", "Na2": "5 N at 2.32 to 2.81 Å [distorted NaN₅ square pyramid]", "Na3": "5 N (4 at 2.32 to 2.57 and 1 at 3.22 Å) and 5 Na at 3.01 to 3.26 Å [1 more N at 3.40 Å]", "Tc": "4 N at 1.76 to 1.97 Å and 1 Tc at 2.64 Å [TcN₄ tetrahedron, uneven bonds, angles 95 to 115°]", "N1": "2 Tc at 1.95 and 1.97 Å (85° apart) and 4 Na (3 at 2.32 to 2.47 and 1 at 3.14 Å)", "N2": "1 Tc at 1.79 Å and 6 Na at 2.42 to 2.81 Å", "N3": "1 Tc at 1.76 Å and 6 Na (4 at 2.32 to 2.67 and 2 at 3.22 to 3.28 Å)"}, "shortest_distances_of_other_pairs_Å": {"Na–Tc": 3.03}, "lowest_mixture_of_other_formulas": [{"formula": "Na5TcN4", "space_group": "Pmmn", "share_of_atoms": 0.714, "formation_energy_eV_per_atom": -0.338, "structure_is_from": "Alexandria"}, {"formula": "NaTcN2", "space_group": "R3m", "share_of_atoms": 0.286, "formation_energy_eV_per_atom": -0.398, "structure_is_by_analogy": true}], "energy_above_that_mixture_meV_per_atom": -35}, "structure": {"cell": {"a": 6.671, "b": 6.276, "c": 9.958, "beta": 94.87}, "sites": [["Na", "4e", 0.0672, 0.1127, 0.1552], ["Na", "4e", 0.3619, 0.6899, 0.8099], ["Na", "4e", 0.3696, 0.1735, 0.9179], ["Tc", "4e", 0.1612, 0.587, 0.0641], ["N", "4e", 0.1214, 0.067, 0.3933], ["N", "4e", 0.2467, 0.6495, 0.533], ["N", "4e", 0.3151, 0.0532, 0.6857]], "relaxed_in": "r²SCAN", "before_relaxation": {"source": "a guess, made by putting other elements into another crystal's structure, and relaxing or resizing it with learned potentials", "space_group": "P2_1/c", "cell": {"a": 6.664, "b": 6.292, "c": 9.999, "beta": 94.38}, "sites": [["Na", "4e", 0.0633, 0.1079, 0.1563], ["Na", "4e", 0.365, 0.6892, 0.8077], ["Na", "4e", 0.3666, 0.1698, 0.9213], ["Tc", "4e", 0.1606, 0.5847, 0.0654], ["N", "4e", 0.1232, 0.0654, 0.3946], ["N", "4e", 0.2507, 0.653, 0.5348], ["N", "4e", 0.3062, 0.058, 0.6892]]}}, "notes_on_the_results": {"notes": ["Through its 5 N, Na1 shares edges with 5 Na and 2 Tc, and corners with 10 Na (Na–N–Na 83 to 158°) and 3 Tc. Through its 5 N, Na2 shares edges with 5 Na and 2 Tc, and corners with 11 Na (Na–N–Na 91 to 152°) and 2 Tc. Through its 5 N, Na3 shares edges with 6 Na and 1 Tc, and corners with 9 Na (Na–N–Na 83 to 158°) and 4 Tc. Through its 4 N, Tc shares edges with 5 Na and 1 Tc, and corners with 9 Na.", "An estimate puts this formula's other structure higher. It rests on a stored DFT result in the DFT code's r²SCAN+rVV10, shifted by a fit to the scale of the DFT code's r²SCAN. Only the shift depends on a structure that a learned potential relaxed. The nearest is in space group C2/m, and is estimated to lie about 15 meV per atom higher.", "The relaxed crystal is itself among the listed phases, one built by analogy with a form of Rb₃TcN₃.", "No moments survive from a start with parallel spins.", "The band gap is indirect, from the zone-boundary point k = (0.5, 0, 0) to Γ. The least direct gap lies at a point near k = (0.28, 0.03, −0.02). Here k is in the reciprocal axes of the conventional cell."]}, "run_times": {"relaxation_and_ground_state": ["The learned potential PET-MAD, first guess at the structure, which DFT may not use (28 atoms): 14 s on 4 vCPUs (Intel Xeon).", "r²SCAN single point, 2 runs (28 atoms): 12 s (90 k-points) and 14 s (24 k-points, spin-polarised) on 16 vCPUs (Intel Xeon).", "r²SCAN relaxation (28 atoms, 24 k-points, 6 steps): 16 s on 16 vCPUs (Intel Xeon).", "r²SCAN single point with band energies, 4 runs (28 atoms, 24 k-points): from 6 s (bands at 15 k-points) to 12 s (bands at 35 k-points) on 16 vCPUs (Intel Xeon), summing to 37 s.", "Together these used 22 vCPU-minutes."]}}